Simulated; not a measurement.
{"formula": "Sr2NdBiO6", "space_group": "P2_1/c", "property": "elastic stiffness", "method": {"name": "r²SCAN, from the stresses under strains of about 1% with the atoms relaxed, at 0 K", "program": "our DFT code", "known_error": "In our tests of r²SCAN on semiconductors and insulators without moments, the bulk modulus was typically 6% from the measured one (167 crystals), and the shear modulus 4%, mostly too high (57)."}, "notes": ["The constants are the independent ones, in Voigt's notation, with x along a and y in the plane of a and b.", "The first three moduli are a polycrystal's, as Hill's means of Reuss's and Voigt's bounds, and they give the sound speeds and the Debye temperature. The hydrostatic bulk modulus is a single crystal's, in the limit of zero pressure. The minimum conductivity is Cahill's estimate of what vibrations alone would carry in the same solid fully disordered, at high temperature, and isn't the crystal's.", "An elastically stable crystal can still have unstable vibrations.", "With 4f held in the core, any softening from those electrons' order or their response to a strain is left out. In our tests on 19 such crystals of trivalent lanthanides, eight of them elements, the bulk modulus was typically 4% from the measured one.", "The values leave out spin–orbit coupling.", "The remaining notes are on the crystal's structure and ground state.", "Nd is calculated as trivalent, with its 4f electrons held in the core, so their moment and levels are left out. Its PAW file is pslibrary's, regenerated with an added f projector that was set by agreement with VASP.", "The gap in r²SCAN is usually too narrow, but the 4f levels that are left out, above all Pr's and Tb's, can really lie inside a wide gap, and make the real one narrower still.", "The ground state's values with spin–orbit coupling are our DFT code's without it, plus the changes that VASP finds in r²SCAN, since our DFT code can't add it with our PAW files that hold 4f electrons in the core."], "caution": "The crystal's structure or ground state is in some doubt; see the notes after the results.", "structure": {"cell": {"a": 5.962, "b": 6.133, "c": 10.38, "beta": 124.77}, "sites": [["Sr", "4e", 0.263, 0.048, 0.7495], ["Nd", "2a", 0, 0, 0], ["Bi", "2d", 0.5, 0, 0.5], ["O", "4e", 0.1618, 0.0416, 0.2649], ["O", "4e", 0.2677, 0.6911, 0.0518], ["O", "4e", 0.3722, 0.217, 0.0583]], "relaxed_in": "r²SCAN", "starting_structure": "a measured one from the Crystallography Open Database"}, "values": {"bulk_modulus_GPa": 122, "shear_modulus_GPa": 60.3, "young_modulus_GPa": 155, "poisson_ratio": 0.29, "elastically_stable": true, "elastic_constants_GPa": {"C11": 191, "C12": 101, "C13": 72.7, "C22": 212, "C23": 69.5, "C33": 214, "C44": 61.4, "C55": 50.8, "C66": 71.5, "C15": -0.3, "C25": 9.1, "C35": -10.3, "C46": 6.3}, "density_g_per_cm3": 6.65, "hydrostatic_bulk_modulus_GPa": 122, "bulk_modulus_bounds_GPa": [122, 123], "shear_modulus_bounds_GPa": [59.0, 61.6], "universal_anisotropy_index": 0.22, "bulk_over_shear_modulus": 2.03, "young_moduli_along_x_y_z_GPa": [135, 150, 177], "linear_compressibilities_along_x_y_z_per_TPa": [2.85, 2.39, 2.94], "longitudinal_sound_speed_km_per_s": 5.52, "transverse_sound_speed_km_per_s": 3.01, "mean_sound_speed_km_per_s": 3.36, "debye_temperature_K": 400, "minimum_lattice_thermal_conductivity_W_per_m_K": 1.0}, "ground_state": {"method": "r²SCAN", "program": "our DFT code", "energy_above_hull_meV_per_atom": 0, "magnetic_order_without_4f_moments": "none"}, "notes_on_the_results": {"notes": ["The remaining notes are on the crystal's structure and ground state.", "Learned potentials relaxed some other structures of this formula and put them higher, and DFT didn't calculate them, so one may still be lower."]}, "run_times": {"this_property": ["Our DFT code, r²SCAN relaxation in a fixed cell for the elastic constants, 9 runs (20 atoms, 75 k-points): from 12 s (1 step) to 29 s (5 steps) on 16 vCPUs (AMD EPYC), summing to 3.0 min."]}}